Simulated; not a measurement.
{"formula": "Mn3Ti3Se8", "space_group": "R-3m", "property": "altermagnetism and spin splitting", "method": {"name": "r²SCAN", "program": "dft", "known_error": "Its classing of a given order agreed with a second analysis for all 137 antiferromagnets in our tests, so it is as sure as the calculated order and structure."}, "notes": ["The remaining notes are on the crystal's structure and ground state.", "Without a U, r²SCAN can turn an insulating sulfide or selenide with moments into a metal, as r²SCAN did GaV₄S₈ in our tests, though most such metals had no gap in HSE06 either.", "r²SCAN can give a metal moments that are too large, or that the real one lacks, and can choose the wrong order."], "caution": "The crystal's structure or ground state is in some doubt; see the notes after the results.", "values": {"is_altermagnet": false, "largest_spin_moment_within_a_sphere_μB": 4.27}, "structure": {"cell": {"a": 7.586, "c": 19.047}, "sites": [["Mn", "3a", 0, 0, 0], ["Mn", "6c", 0, 0, 0.3759], ["Ti", "9d", 0.5, 0, 0.5], ["Se", "6c", 0, 0, 0.243], ["Se", "18h", 0.1567, 0.8433, 0.0884]], "relaxed_in": "r²SCAN", "starting_structure": "a calculated one from the Alexandria database"}, "ground_state": {"method": "r²SCAN", "program": "dft", "energy_above_hull_meV_per_atom": 54, "magnetic_order": "antiferromagnetic", "kind_of_order_is_decided_in_this_method": false}, "notes_on_the_results": {"notes": ["In the calculated order, spins are parallel out to 3.79 Å, and opposed in half of the Mn1–Ti pairs at 3.86 Å and in half of the Mn1–Mn2 pairs at 4.45 Å. An element's sites are numbered as they come in the structure. The real crystal's pattern can be another.", "It isn't an altermagnet, since a translation takes one spin's atoms to the other's, which makes the two spins' bands the same at every k-point. None of the orders that were searched is one.", "The remaining notes are on the crystal's structure and ground state.", "The magnetic order is undecided, since the lowest states are too close to rank with confidence.", "In its magnetic order, a distortion shifts atoms by up to 0.09 Å, which is averaged out in the structure that is given."]}}